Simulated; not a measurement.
{"formula": "C8H22I4N2Pb", "space_group": "P2_1/c", "property": "refractive index and optical absorption", "method": {"name": "r²SCAN with spin–orbit coupling, by independent particles, with the shift that would give HSE06's gap without the coupling, and without excitons, local fields or phonons", "program": "dft", "known_error": "In our tests it missed 15 measured gaps of compounds of Tl, Pb or Bi by 0.4 eV on average, mostly too low, and eight refractive indices were 4% too high."}, "notes": ["Each transition is smeared by 0.1 eV, which limits how well an onset is placed.", "Local fields would lower the index and the absorption most for light polarised perpendicular to its layers. In our tests on four layered semiconductors, that index less the one within the layers was 0.2 to 0.6 too high, so a large birefringence may be half the real one, and a small one many times too small or of the wrong sign.", "If this is a halide perovskite, its gap with the coupling is far too narrow: in our tests by 0.5 eV with germanium, and in static cubic cells by 1.1 to 2.1 with tin and 1.5 with lead.", "The remaining notes are on the crystal's structure and ground state.", "Without spin–orbit coupling, the gap in r²SCAN+rVV10 of a halide of Tl or Pb is typically about 10% too narrow.", "With spin–orbit coupling a gap in r²SCAN+rVV10 is usually too narrow, so it needn't be nearer the real one than the gap without."], "caution": "Some of these results are doubtful; see the notes after them.", "structure": {"cell": {"a": 13.538, "b": 8.207, "c": 9.015, "beta": 106.07}, "sites": [["N", "4e", 0.2051, 0.0134, 0.4968], ["H", "4e", 0.1465, 0.5349, 0.0355], ["H", "4e", 0.185, 0.4911, 0.878], ["H", "4e", 0.212, 0.1353, 0.5278], ["H", "4e", 0.2882, 0.7045, 0.0404], ["H", "4e", 0.2855, 0.5815, 0.2937], ["H", "4e", 0.3576, 0.5332, 0.0024], ["H", "4e", 0.3501, 0.0909, 0.7528], ["H", "4e", 0.4358, 0.7564, 0.2908], ["H", "4e", 0.4318, 0.6299, 0.5415], ["H", "4e", 0.4431, 0.1632, 0.9745], ["H", "4e", 0.502, 0.5861, 0.2492], ["Pb", "2a", 0, 0, 0], ["C", "4e", 0.3037, 0.5752, 0.0647], ["C", "4e", 0.3426, 0.541, 0.2361], ["C", "4e", 0.4452, 0.6245, 0.3087], ["C", "4e", 0.4875, 0.5896, 0.4812], ["I", "4e", 0.0458, 0.6808, 0.2102], ["I", "4e", 0.2421, 0.0702, 0.1247]], "relaxed_in": "r²SCAN+rVV10", "starting_structure": "a measured one from the Crystallography Open Database"}, "values": {"refractive_index_at_long_wavelengths": 1.97, "electronic_permittivity": 3.89, "refractive_index_at_589_nm": 2.19, "refractive_index_at_589_nm_by_polarisation": {"perpendicular to the bc plane": 2.08, "along b": 2.23, "along c": 2.25}, "birefringence_at_long_wavelengths": 0.063, "birefringence_at_589_nm": 0.176, "abbe_number": null, "onset_of_direct_absorption_at_1_per_μm_eV": 2.07, "onset_above_band_gap_eV": 0.0, "onset_of_direct_absorption_at_10_per_μm_eV": 2.87, "direct_absorption_at_589_nm_per_μm": 2.4, "efficiency_of_an_ideal_solar_cell_0.5_μm_thick_by_direct_absorption_percent": 20.1}, "ground_state": {"method": "r²SCAN+rVV10", "program": "dft", "energy_above_hull_meV_per_atom": 44, "magnetic_order": "none"}, "notes_on_the_results": {"notes": ["Every transition is moved up by 0.29 eV, which without the coupling would make the least direct gap 2.83 eV, as in HSE06. The coupling narrows r²SCAN's least direct gap by 0.76 eV, to 1.78 eV, which the shift makes 2.07 eV. It narrows r²SCAN's band gap by 0.76 eV, and the same change turns the 2.83 eV in HSE06 into 2.07 eV.", "The absorption at 589 nm is rough: near that height above the edge, a sum on this k-mesh without the coupling is up to 40% off the converged absorption. The absorption that is given below without the coupling is the converged one.", "Some polarisation reaches 1 per μm at 2.07 eV, and at 2.37 eV all of them do, a spread of 0.30 eV. The first polarisation lies along b and the last nearly perpendicular to the bc plane, 90° apart.", "Up to 9 eV, the mean ε₂, smoothed by 0.1 eV, has peaks of 2.0 at 3.0 eV, 2.6 at 3.6 eV, 2.4 at 4.6 eV and 3.4 at 7.6 eV.", "Light of 589 nm lies above the direct gap, so the index there is the real part of a complex one, which we haven't tested and which can change fast with the wavelength. The mean index rises by 0.0015 from 656 to 486 nm, for an Abbe number of 764.2, which doesn't count, since the crystal absorbs at or near those wavelengths.", "Sunlight (AM1.5G) offers 13.2 mA/cm² above the band gap of 2.07 eV, of which a film 500 nm thick on a mirror, with no reflection at its front, absorbs 12.4. With only the radiative loss of a perfect absorber with that gap, a film's efficiency would be 20.1%.", "Without the coupling, by the same functional and shift, absorption would reach 1 per μm at 2.83 eV, which is at its band gap of 2.83 eV; the spread between polarisations would be 0.64 eV; the index at 589 nm would be 2.03; the Abbe number would be 9.7; a film's efficiency would be 6.1%.", "The remaining notes are on the crystal's structure and ground state.", "The ground state's band edges weren't searched for again with spin–orbit coupling, so its gap with that may be too wide."]}, "run_times": {"this_property": ["r²SCAN single point, 2 runs (74 atoms): 11 s (12 k-points) and 25 s (48 k-points) on 16 vCPUs (AMD EPYC).", "r²SCAN single point with band energies, 2 runs (74 atoms, 12 k-points): 14 s (bands at 5 k-points) and 29 s (bands at 43 k-points) on 16 vCPUs (AMD EPYC).", "HSE06 single point with band energies (74 atoms, 8 k-points, bands at 4 k-points): 44 s on 32 vCPUs (AMD EPYC).", "r²SCAN+SOC single point with band energies (74 atoms, 12 k-points, with a search for the band edges over many further k-points): 29 s on 16 vCPUs (AMD EPYC).", "r²SCAN+SOC single point with independent-particle optics (74 atoms, 18 k-points, 144-point k-mesh for the optics, 712 bands): 13 min on 16 vCPUs (AMD EPYC).", "r²SCAN single point with independent-particle optics, 2 runs (74 atoms, 18 k-points, 356 bands): 76 s (k·p interpolation between the k-points) and 2.2 min (144-point k-mesh for the optics) on 16 vCPUs (AMD EPYC).", "Together these used 5.2 vCPU-hours."]}}